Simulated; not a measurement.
{"material": "amorphous Ge₄₂Se₃₉Te₁₉", "family": "selector and phase-change alloys", "design": {"base": "Ge", "second": "Te", "second_percent": 19, "third": "Se", "third_percent": 39, "fourth": null, "fourth_percent": 0}, "nominal_atomic_percent": {"Ge": 42.0, "Se": 39.0, "Te": 19.0}, "method": "One cell of this glass, which learned potentials quenched from the melt and DFT then relaxed. One cell's values scatter about the glass's. The melts were cooled under a load, which was chosen to bring six trial glasses near their measured densities. So fast a quench leaves more disorder than a real glass has, and the composition may really crystallise or unmix. VASP then calculated the cells in r²SCAN+rVV10 at one k-point, without spin. A cell counts as relaxed if no force is over 0.15 eV/Å. A learned potential proposes how the ions follow a strain or a field, and directions in which it slides are pinned. That can leave one cell's modulus a fifth too high. The moduli are Voigt's averages, an upper bound. Neighbours are counted within 0.4 Å of the sum of their covalent radii but not across four-membered rings, and their means are over the atoms. The mean bond length averages each kind of bond's median. The formation energy is from the elements' crystals and molecules, whose runs had their own cutoff and k-meshes, with no correction. The electrons' responses are plain r²SCAN's. The spectrum is of independent electrons on a finer mesh, with the empty bands raised by HSE06's shift. Tauc's line is fitted where α is 100,000 to 400,000 per cm. The index is at 1550 nm, from that spectrum alone. The index leaves out the defects' absorption, below the Tauc gap or under 0.25 eV in r²SCAN. A nearly gapless cell's index can be a fifth from the others'.", "check_against_measurements": {"summary": "Against measurements on chalcogenide films and glasses, this method's mean error, and its root-mean-square error in a change, were: density 3% low and 4% (32 cases, and 1 with no value); Young's modulus 14% low and 20% (32 cases); index 7% high and 11% (18 cases); dielectric constant κ 4% high and 24% (8 cases, and 2 with no value); Tauc gap 22% low and 29% (27 cases). Over amorphous materials of all sorts, they were 1% high and 2% for 50 bond lengths, and 1% high and 13% for 53 coordination numbers. Between like materials the Tauc gap did no better than predicting no change. There were too few cases to judge dielectric constant κ. No formation energy or thermal conductivity was compared.", "properties": {"density": {"bar": "met", "least_change_taken_as_resolved": "10%"}, "Young's modulus": {"bar": "missed, with an error in a change of 20%, against a bar of 13% and 44% for predicting no change", "least_change_taken_as_resolved": "22%"}, "refractive index": {"bar": "missed, with an error in a change of 11%, against a bar of 3.5% and 22% for predicting no change", "least_change_taken_as_resolved": "13%"}, "mean bond length": {"bar": "missed, with an error in a change of 2.7% among films, against a bar of 2% and 22% for predicting no change", "least_change_taken_as_resolved": "4%"}, "mean coordination number": {"bar": "missed, with an error in a change of 13% (15% among films), against a bar of 10% and 69% for predicting no change", "least_change_taken_as_resolved": "17%"}}, "failed": {"Tauc gap, between like materials": "an error in a change of 29%, against a bar of 9% and 24% for predicting no change"}}, "atoms_in_the_cell": {"Ge": 42, "Se": 39, "Te": 19}, "density_g_per_cm3": 4.829, "youngs_modulus_gpa": 22.876, "mean_coordination": 2.84, "mean_bond_length_angstrom": 2.542, "formation_energy_ev_per_atom": -0.095, "static_dielectric_constant": 18.365, "refractive_index": 3.441, "tauc_gap_ev": 0.825, "bulk_modulus_gpa": 16.508, "shear_modulus_gpa": 9.013, "electronic_dielectric_constant": 10.101, "hse06_gap_between_levels_at_gamma_ev": 0.928, "failures": [], "structure_from_the_learned_potential": {"cubic_cell_side_angstrom": 14.31, "positions_angstrom": {"Ge": [[9.101, 7.724, 10.008], [13.103, 8.438, 9.543], [11.258, 13.147, 0.25], [5.603, 3.751, 5.829], [13.425, 3.799, 4.473], [1.195, 11.809, 8.281], [7.877, 6.553, 5.753], [5.051, 5.314, 10.843], [0.488, 7.347, 2.133], [10.281, 12.464, 3.263], [3.232, 1.144, 1.623], [12.459, 9.765, 2.653], [4.119, 13.195, 2.232], [0.473, 8.541, 14.274], [9.568, 2.201, 13.244], [12.754, 0.278, 6.465], [3.174, 13.021, 9.171], [5.721, 3.339, 14.249], [6.837, 13.703, 7.819], [2.311, 7.483, 9.043], [9.409, 10.171, 10.081], [6.792, 7.397, 13.101], [6.857, 6.719, 9.534], [0.111, 6.967, 6.254], [10.695, 14.068, 10.771], [3.591, 1.028, 8.541], [1.344, 12.246, 0.285], [4.573, 6.937, 6.59], [12.534, 2.536, 12.066], [4.122, 11.702, 5.443], [7.859, 0.654, 1.913], [0.157, 0.625, 9.603], [4.211, 9.828, 2.111], [10.789, 8.562, 13.241], [0.438, 5.034, 13.54], [10.726, 9.109, 6.941], [11.094, 6.285, 4.081], [3.456, 6.839, 0.292], [9.555, 3.343, 5.49], [1.311, 3.641, 7.609], [3.892, 0.863, 12.2], [8.508, 13.948, 5.946]], "Se": [[13.362, 12.93, 8.488], [5.517, 6.142, 4.567], [0.148, 6.294, 8.722], [11.65, 2.915, 14.21], [8.139, 2.93, 0.823], [0.21, 8.888, 3.827], [13.117, 0.239, 11.782], [12.128, 5.417, 6.022], [7.757, 4.365, 7.059], [10.15, 7.048, 7.956], [13.879, 7.218, 12.593], [1.27, 4.665, 5.309], [9.424, 14.087, 13.048], [10.602, 6.773, 11.532], [8.336, 12.04, 4.562], [2.973, 5.137, 13.069], [2.283, 11.652, 2.579], [9.422, 10.907, 7.8], [6.05, 1.184, 12.993], [9.201, 4.969, 3.557], [2.257, 1.514, 13.772], [10.348, 0.386, 7.235], [13.018, 9.487, 7.23], [2.569, 6.278, 2.431], [4.82, 2.689, 2.302], [2.685, 8.345, 6.695], [2.755, 9.003, 13.808], [6.45, 8.113, 7.507], [14.222, 3.957, 11.368], [2.181, 1.426, 6.74], [3.108, 2.338, 10.457], [4.751, 13.775, 4.482], [5.197, 9.886, 4.524], [13.71, 10.63, 0.25], [8.262, 9.224, 13.291], [5.721, 7.145, 0.918], [5.849, 1.549, 7.948], [9.92, 11.298, 1.253], [7.7, 13.683, 10.035]], "Te": [[12.91, 2.417, 8.232], [1.501, 11.706, 5.722], [13.979, 14.207, 1.197], [7.398, 11.376, 11.207], [5.748, 11.778, 0.889], [12.848, 5.556, 2.19], [10.175, 8.73, 4.385], [1.136, 1.208, 3.154], [5.108, 11.65, 7.951], [7.581, 1.657, 4.499], [5.138, 8.114, 11.186], [1.161, 9.874, 10.06], [3.588, 12.618, 11.653], [7.499, 5.085, 12.276], [12.538, 11.874, 4.315], [11.491, 10.673, 11.513], [10.304, 2.616, 10.614], [10.564, 0.579, 2.382], [4.05, 4.812, 7.981]]}}, "structure_relaxed_by_dft": {"cubic_cell_side_angstrom": 14.328, "positions_angstrom": {"Ge": [[9.006, 7.673, 10.014], [13.084, 8.406, 9.597], [11.304, 13.347, 0.273], [5.498, 3.773, 5.712], [13.569, 3.757, 4.409], [1.204, 11.795, 8.301], [7.878, 6.619, 5.792], [4.377, 5.472, 11.115], [0.474, 7.459, 2.136], [10.307, 12.558, 3.256], [3.236, 1.157, 1.679], [12.526, 9.907, 2.703], [4.144, 13.246, 2.236], [0.451, 8.612, 14.259], [9.449, 2.351, 13.089], [12.744, 0.202, 6.57], [3.185, 13.016, 9.242], [5.728, 3.357, 0.096], [6.87, 13.634, 7.824], [2.287, 7.428, 9.078], [9.46, 10.105, 10.05], [6.75, 7.368, 12.981], [6.769, 6.596, 9.474], [0.088, 6.947, 6.235], [10.806, 13.988, 10.806], [3.63, 0.998, 8.591], [1.316, 12.336, 0.248], [4.596, 7.014, 6.55], [12.613, 2.52, 12.108], [4.118, 11.763, 5.48], [7.832, 0.655, 1.915], [0.239, 0.545, 9.724], [4.088, 9.901, 2.14], [10.838, 8.415, 13.156], [0.386, 5.1, 13.602], [10.713, 9.038, 6.932], [11.166, 6.228, 4.163], [3.496, 6.991, 0.372], [9.557, 3.341, 5.545], [1.488, 3.755, 7.539], [3.943, 0.871, 12.307], [8.503, 13.933, 5.928]], "Se": [[13.38, 12.922, 8.578], [5.462, 6.155, 4.523], [0.176, 6.216, 8.682], [11.588, 2.971, 14.151], [8.171, 2.941, 0.854], [0.288, 9.052, 3.811], [13.235, 0.201, 11.871], [12.222, 5.321, 6.083], [7.663, 4.372, 7.022], [10.022, 6.973, 7.891], [13.949, 7.225, 12.548], [1.387, 4.711, 5.206], [9.475, 14.169, 13.004], [10.605, 6.659, 11.439], [8.337, 12.062, 4.5], [3.011, 5.128, 13.314], [2.257, 11.749, 2.58], [9.447, 10.869, 7.776], [6.075, 1.182, 13.163], [9.357, 4.865, 3.526], [2.253, 1.515, 13.839], [10.33, 0.376, 7.24], [13.002, 9.434, 7.273], [2.546, 6.369, 2.458], [4.842, 2.662, 2.438], [2.662, 8.36, 6.757], [2.739, 9.051, 13.736], [6.504, 8.196, 7.402], [0.03, 3.913, 11.455], [2.229, 1.44, 6.778], [3.267, 2.347, 10.529], [4.769, 13.835, 4.512], [5.065, 9.896, 4.495], [13.692, 10.707, 0.167], [8.33, 9.098, 13.276], [5.787, 7.283, 0.857], [5.867, 1.475, 7.912], [9.977, 11.43, 1.219], [7.763, 13.651, 10.037]], "Te": [[12.921, 2.368, 8.399], [1.499, 11.826, 5.727], [13.926, 14.223, 1.288], [7.484, 11.344, 11.202], [5.706, 11.76, 0.87], [12.89, 5.604, 2.22], [10.282, 8.702, 4.344], [1.144, 1.185, 3.228], [5.109, 11.608, 7.972], [7.598, 1.675, 4.518], [5.106, 8.176, 11.114], [1.122, 9.841, 10.073], [3.745, 12.655, 11.71], [7.042, 4.962, 12.067], [12.461, 11.932, 4.504], [11.609, 10.577, 11.433], [10.616, 2.551, 10.329], [10.553, 0.679, 2.4], [4.135, 4.827, 7.956]]}}, "run_times": ["melt and quench on a learned NEP in LAMMPS, and an anneal on PET-MAD-S 1.6, 6 runs (100 atoms): 1,063 to 1,126 s each on 4 vCPUs (AMD EPYC).", "r²SCAN+rVV10 relaxation in VASP, 6 runs (100 atoms): 331 to 1,011 s each on 16 vCPUs (AMD EPYC, Intel Xeon).", "r²SCAN response to a field in VASP, 4 runs (100 atoms): 1,503 to 3,756 s each on 16 vCPUs (AMD EPYC, Intel Xeon).", "r²SCAN+rVV10 force constants in VASP, 4 runs (100 atoms): 411 to 1,056 s each on 16 vCPUs (AMD EPYC).", "r²SCAN+rVV10 elastic constants in VASP, 6 runs (100 atoms): 760 to 1,087 s each on 16 vCPUs (AMD EPYC, Intel Xeon).", "HSE06 levels in VASP, 4 runs (100 atoms): 165 to 716 s each on 16 vCPUs (AMD EPYC, Intel Xeon).", "r²SCAN optical spectrum in VASP, 4 runs (100 atoms): 365 to 842 s each on 16 vCPUs (AMD EPYC, Intel Xeon)."]}